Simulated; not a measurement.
{"formula": "Ba6Sr2Pt", "space_group": "Fm-3m", "property": "orbital make-up of the electronic states", "method": {"name": "r²SCAN, with Löwdin's projections of the states", "program": "our DFT code", "known_error": "In our tests on 61 crystals, our DFT code and VASP agreed within 0.05 eV on a centre and 1 point on a share nine times in ten, but another choice of orbitals often changes a share by 10 to 60% of itself, and typically moves a centre by 0.1 eV, or by 0.3 for an early metal's d and 0.7 for a metal's p."}, "notes": ["Our DFT code projects the states on free atoms' orbitals, made orthogonal by Löwdin's method, and our own script averages over energy, so counts and shares are approximate.", "A shell's centre is the mean energy of the middle 80% of its filled states, over all its element's atoms, and its marks are the means around their 10% and 90% points. Its count includes its share of the bonds, so a formally empty shell has one too.", "Energies are from the Fermi level, and states are counted down to −12 eV, or −17 for Ba 5p. A shell may have gaps between its marks, so its centre is a mean and needn't be a level. Weight in a distant band can pull a mark far out, and the centre too.", "Densities of states are of both spins, and are converged to about 5%, except beside narrow peaks and in dips. Those at the Fermi level are averaged over about 0.1 eV, so beside a steep edge they take in its tail.", "The rest of the states lies in shells that aren't named, such as most elements' outer s, or in no orbital, as between the atoms. Most metals' empty p shells aren't projected on, so their neighbours' counts and shares take in part of that weight.", "The empty d shells of Ba and Sr are projected on for the shares, and not for the counts.", "The d shells of Ba and Sr are wide enough to take in part of the neighbours' states, so their weight at the Fermi level can be too high.", "These states are calculated without spin–orbit coupling, which would split Ba 5p and Pt 5d.", "The remaining notes are on the crystal's structure and ground state.", "r²SCAN can give a metal moments that are too large, or that the real one lacks, and can choose the wrong order."], "caution": "The crystal's structure or ground state is in some doubt; see the notes after the results.", "structure": {"cell": {"a": 12.814}, "sites": [["Ba", "24e", 0.2433, 0, 0], ["Sr", "8c", 0.25, 0.25, 0.25], ["Pt", "4a", 0, 0, 0]], "relaxed_in": "r²SCAN", "starting_structure": "a calculated one from the Alexandria database"}, "values": {"filled_shells": {"Ba 5p": {"electrons_per_atom": 6.0, "centre_eV": -14.59, "lower_mark_eV": -14.7, "upper_mark_eV": -14.5}, "Pt 5d": {"electrons_per_atom": 9.5, "centre_eV": -3.25, "lower_mark_eV": -3.3, "upper_mark_eV": -3.2}}, "states_at_the_fermi_level_per_eV_per_atom": 0.84, "mean_states_per_eV_per_atom_in_ranges_from_the_fermi_level": {"−1.5 to 0 eV": 0.79, "−0.3 to 0 eV": 0.95, "0 to 0.3 eV": 1.24, "0 to 1.5 eV": 1.87}, "shares_at_the_fermi_level_percent": {"Ba 5d": 60, "Sr 4d": 20, "Pt 5d": 1, "the rest": 20}, "states_at_the_fermi_level_per_eV_per_atom_of_its_element": {"Ba 5d": 0.75, "Sr 4d": 0.76, "Pt 5d": 0.038}}, "ground_state": {"method": "r²SCAN", "program": "our DFT code", "energy_above_hull_meV_per_atom": 9, "magnetic_order": "ferromagnetic", "kind_of_order_is_decided_in_this_method": false}, "notes_on_the_results": {"notes": ["Within 1.5 eV of the Fermi level the density of states, per eV and atom and averaged over about 0.1 eV, is highest (2.77) at +0.80 eV. Within 1.5 eV of the Fermi level it is lowest (0.39) at −1.25 eV.", "The remaining notes are on the crystal's structure and ground state.", "The magnetic order is undecided, since no order with opposed spins was tried."]}, "run_times": {"this_property": ["Our DFT code, r²SCAN single point with density of states, 4 runs (9 atoms, 9×9×9 k-mesh for the density of states, spin-polarised): from 35 s (5×5×5 k-mesh) to 69 s (8×8×8 k-mesh) on 16 vCPUs (AMD EPYC), summing to 3.3 min.", "Of these, the runs added for the analysis of the shells (methods run: r²SCAN) used 24 vCPU-minutes.", "Of these, the runs added for the analysis of the Fermi level (methods run: r²SCAN) used 28 vCPU-minutes.", "A calculation may also rest on runs that weren't added for it."]}}